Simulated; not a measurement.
{"material": "amorphous Ge₄₆Te₅₄ oxide", "family": "optical oxide films and glasses", "design": {"base": "Te", "second": "Ge", "second_percent": 46, "third": null, "third_percent": 0, "fourth": null, "fourth_percent": 0}, "nominal_atomic_percent": {"Ge": 15.33, "O": 66.67, "Te": 18.0}, "method": "One cell of this glass, which learned potentials quenched from the melt and DFT then relaxed. One cell's values scatter about the glass's. Springs kept the hot anions from pairing. So fast a quench leaves more disorder than a real glass has, and the composition may really crystallise or unmix. VASP then calculated the cells in r²SCAN+rVV10 at one k-point, without spin. A cell counts as relaxed if no force is over 0.15 eV/Å. A learned potential proposes how the ions follow a strain or a field, and directions in which it slides are pinned. That can leave one cell's modulus a fifth too high. The moduli are Voigt's averages, an upper bound. Neighbours are counted within 1.32 times the cation's usual distance to its three nearest anions, and their means are over the cations. The mean bond length averages each kind of bond's median. The formation energy is from the elements' crystals and molecules, whose runs had their own cutoff and k-meshes, with no correction. The electrons' responses are plain r²SCAN's. The spectrum is of independent electrons on a finer mesh, with the empty bands raised by HSE06's shift. Tauc's line is fitted where α is 30,000 to 200,000 per cm, and no gap is given where it ends well below the cells' lowest transitions. The index is at 633 nm, from ε∞ in a finite field, with that spectrum's dispersion.", "check_against_measurements": {"summary": "Against measurements on dense films and bulk glasses of oxides and oxynitrides, this method's mean error, and its root-mean-square error in a change, were: density 1% low and 5% (45 cases); Young's modulus 18% low and 21% (29 cases); index 1% high and 3% (34 cases); dielectric constant κ 3% low and 37% (76 cases); Tauc gap 13% low and 23% (31 cases, and 1 with no value). Over amorphous materials of all sorts, they were 1% high and 2% for 50 bond lengths, and 1% high and 13% for 53 coordination numbers. No formation energy or thermal conductivity was compared.", "properties": {"density": {"bar": "met", "least_change_taken_as_resolved": "12%"}, "Young's modulus": {"bar": "missed, with an error in a change of 21% (23% among films), against a bar of 11% and 64% for predicting no change", "least_change_taken_as_resolved": "26%"}, "refractive index": {"bar": "missed, with an error in a change of 4.1% among films, against a bar of 3.5% and 19% for predicting no change", "least_change_taken_as_resolved": "7%"}, "dielectric constant κ": {"bar": "missed, with an error in a change of 37% (45% among films), against a bar of 15% and 90% for predicting no change", "least_change_taken_as_resolved": "57%"}, "Tauc gap": {"bar": "missed, with an error in a change of 23%, against a bar of 9% and 39% for predicting no change", "least_change_taken_as_resolved": "26%"}, "mean bond length": {"bar": "missed, with an error in a change of 2.7% among films, against a bar of 2% and 22% for predicting no change", "least_change_taken_as_resolved": "4%"}, "mean coordination number": {"bar": "missed, with an error in a change of 13% (15% among films), against a bar of 10% and 69% for predicting no change", "least_change_taken_as_resolved": "17%"}}}, "atoms_in_the_cell": {"Ge": 15, "O": 66, "Te": 18}, "density_g_per_cm3": 4.981, "youngs_modulus_gpa": 40.361, "mean_coordination": 4.121, "mean_bond_length_angstrom": 1.866, "formation_energy_ev_per_atom": -1.357, "static_dielectric_constant": 11.936, "refractive_index": 1.969, "tauc_gap_ev": 3.898, "bulk_modulus_gpa": 29.984, "shear_modulus_gpa": 15.82, "electronic_dielectric_constant": 3.705, "hse06_gap_between_levels_at_gamma_ev": 3.98, "failures": [], "structure_from_the_learned_potential": {"cubic_cell_side_angstrom": 11.3, "positions_angstrom": {"Ge": [[5.831, 6.765, 7.426], [0.196, 0.931, 0.556], [8.728, 6.293, 5.923], [9.312, 5.802, 2.828], [2.633, 0.425, 10.106], [2.441, 7.639, 9.919], [2.056, 4.903, 2.28], [4.83, 0.86, 5.7], [4.534, 7.974, 0.9], [4.764, 5.664, 10.168], [0.533, 6.655, 5.616], [4.078, 9.758, 3.559], [8.817, 3.973, 8.027], [0.315, 3.702, 4.718], [3.394, 6.984, 4.123]], "O": [[9.924, 1.15, 6.851], [2.913, 2.056, 9.537], [5.73, 9.119, 0.329], [9.988, 3.978, 0.139], [10.928, 5.074, 5.564], [8.083, 2.228, 3.722], [7.375, 7.267, 6.532], [3.059, 5.998, 9.847], [4.075, 4.02, 8.132], [4.352, 10.856, 2.011], [2.477, 6.566, 2.624], [10.268, 9.229, 3.395], [5.764, 2.377, 6.442], [2.981, 8.473, 8.466], [11.082, 6.555, 3.565], [5.897, 9.895, 3.933], [9.072, 5.684, 7.568], [1.703, 3.882, 3.652], [4.402, 8.151, 2.618], [4.108, 6.457, 6.949], [3.688, 8.543, 4.885], [1.85, 10.96, 8.732], [7.818, 2.409, 8.181], [0.109, 0.21, 2.254], [7.706, 0.022, 9.98], [10.071, 7.473, 5.93], [9.723, 7.15, 1.628], [0.369, 9.474, 7.333], [8.297, 6.041, 4.243], [10.835, 2.162, 4.18], [5.802, 1.307, 4.205], [0.072, 1.842, 10.23], [3.344, 4.06, 1.412], [5.159, 3.99, 10.619], [1.654, 0.003, 0.166], [5.073, 6.367, 0.476], [10.52, 3.474, 8.306], [8.098, 4.331, 9.685], [1.039, 2.861, 6.131], [8.215, 5.071, 1.579], [2.243, 9.917, 3.015], [7.368, 2.068, 0.648], [4.487, 1.742, 0.661], [5.604, 8.589, 7.526], [5.975, 6.374, 9.151], [10.571, 5.777, 9.828], [0.713, 2.578, 1.184], [0.708, 11.078, 5.036], [8.578, 3.656, 6.189], [4.656, 5.767, 4.322], [0.722, 7.917, 9.956], [8.242, 10.923, 4.687], [0.897, 8.395, 5.06], [0.865, 5.196, 1.039], [6.148, 5.087, 6.624], [5.858, 11.086, 6.713], [8.728, 8.588, 10.104], [8.267, 9.918, 7.537], [3.602, 1.345, 6.982], [0.82, 6.584, 7.479], [2.18, 6.137, 5.205], [10.192, 4.266, 3.163], [9.727, 0.486, 0.395], [4.183, 10.91, 10.297], [3.006, 8.354, 0.098], [3.64, 11.202, 4.743]], "Te": [[0.151, 1.953, 7.571], [10.764, 7.256, 8.61], [10.7, 9.591, 5.346], [9.094, 10.144, 9.256], [9.623, 2.467, 2.719], [4.344, 4.783, 6.047], [4.582, 2.258, 8.418], [5.126, 3.396, 1.162], [0.567, 3.765, 10.933], [6.8, 9.432, 6.301], [8.583, 1.707, 10.616], [2.254, 9.768, 7.3], [7.821, 1.905, 6.294], [0.013, 8.015, 2.362], [5.421, 11.049, 0.47], [8.851, 5.558, 10.983], [1.64, 0.351, 3.45], [7.028, 0.088, 3.381]]}}, "structure_relaxed_by_dft": {"cubic_cell_side_angstrom": 11.399, "positions_angstrom": {"Ge": [[5.917, 6.806, 7.487], [0.223, 0.956, 0.574], [8.826, 6.367, 5.987], [9.413, 5.85, 2.87], [2.664, 0.446, 10.194], [2.472, 7.726, 9.978], [2.044, 4.957, 2.331], [4.874, 0.866, 5.739], [4.546, 8.07, 0.904], [4.8, 5.735, 10.251], [0.565, 6.697, 5.711], [4.093, 9.875, 3.579], [8.904, 4.005, 8.106], [0.272, 3.733, 4.752], [3.41, 7.082, 4.154]], "O": [[10.023, 1.152, 6.981], [2.945, 2.066, 9.57], [5.748, 9.228, 0.346], [10.129, 4.01, 0.122], [11.039, 5.137, 5.611], [8.176, 2.179, 3.776], [7.479, 7.334, 6.629], [3.1, 6.082, 9.897], [4.127, 4.045, 8.163], [4.409, 10.979, 2.018], [2.483, 6.621, 2.664], [10.36, 9.263, 3.448], [5.867, 2.362, 6.507], [3.011, 8.562, 8.517], [11.161, 6.571, 3.538], [5.901, 9.994, 3.964], [9.18, 5.707, 7.62], [1.687, 3.932, 3.708], [4.381, 8.249, 2.627], [4.175, 6.51, 7.011], [3.685, 8.656, 4.909], [1.853, 11.023, 8.851], [7.877, 2.449, 8.273], [0.135, 0.216, 2.27], [7.827, 11.398, 10.081], [10.196, 7.525, 6.004], [9.773, 7.249, 1.66], [0.451, 9.542, 7.338], [8.401, 6.116, 4.298], [10.926, 2.164, 4.199], [5.855, 1.297, 4.246], [0.124, 1.886, 10.354], [3.339, 4.081, 1.463], [5.127, 4.048, 10.724], [1.697, 0.045, 0.179], [5.098, 6.46, 0.46], [10.61, 3.494, 8.383], [8.216, 4.385, 9.791], [0.976, 2.882, 6.18], [8.365, 5.082, 1.594], [2.27, 10.055, 3.018], [7.475, 2.07, 0.625], [4.52, 1.786, 0.635], [5.662, 8.629, 7.61], [6.036, 6.381, 9.215], [10.701, 5.821, 9.906], [0.728, 2.612, 1.221], [0.69, 11.127, 5.025], [8.654, 3.64, 6.258], [4.695, 5.88, 4.375], [0.74, 7.97, 10.009], [8.234, 10.982, 4.763], [0.883, 8.418, 5.049], [0.855, 5.232, 1.079], [6.208, 5.145, 6.63], [5.821, 11.126, 6.763], [8.806, 8.656, 10.081], [8.233, 10.073, 7.586], [3.652, 1.382, 7.026], [0.832, 6.619, 7.562], [2.217, 6.213, 5.266], [10.231, 4.266, 3.263], [9.849, 0.505, 0.401], [4.212, 11.02, 10.401], [3.026, 8.445, 0.067], [3.66, 11.329, 4.773]], "Te": [[0.144, 1.987, 7.647], [10.881, 7.281, 8.699], [10.83, 9.631, 5.382], [9.148, 10.226, 9.258], [9.688, 2.478, 2.773], [4.4, 4.874, 6.07], [4.605, 2.292, 8.468], [5.105, 3.444, 1.155], [0.603, 3.782, 11.073], [6.799, 9.508, 6.364], [8.693, 1.681, 10.719], [2.309, 9.898, 7.395], [7.88, 1.915, 6.408], [11.369, 8.057, 2.387], [5.449, 11.151, 0.47], [8.989, 5.57, 11.09], [1.635, 0.361, 3.484], [7.063, 0.06, 3.432]]}}, "run_times": ["melt and quench on the learned potential PET-MAD-S 1.6 (with VASP's single points, to correct its pressure), 6 runs (99 to 102 atoms): 7,467 to 15,627 s each on 4 vCPUs (AMD EPYC).", "r²SCAN+rVV10 relaxation in VASP, 6 runs (99 to 102 atoms): 742 to 2,807 s each on 16 vCPUs (AMD EPYC, Intel Xeon).", "r²SCAN response to a field in VASP, 4 runs (99 to 102 atoms): 925 to 3,418 s each on 16 vCPUs (AMD EPYC, Intel Xeon).", "r²SCAN response to a field in VASP (again, by damped steps, as the Born charges had missed their sum rule), 2 runs (99 atoms): 4,081 to 5,340 s each on 16 vCPUs (AMD EPYC).", "r²SCAN+rVV10 force constants in VASP, 4 runs (99 to 102 atoms): 868 to 1,485 s each on 16 vCPUs (AMD EPYC, Intel Xeon).", "r²SCAN+rVV10 elastic constants in VASP, 6 runs (99 to 102 atoms): 1,351 to 2,313 s each on 16 vCPUs (AMD EPYC, Intel Xeon).", "HSE06 levels in VASP, 4 runs (99 to 102 atoms): 236 to 405 s each on 16 vCPUs (AMD EPYC, Intel Xeon).", "r²SCAN optical spectrum in VASP, 4 runs (99 to 102 atoms): 510 to 760 s each on 16 vCPUs (Intel Xeon)."]}